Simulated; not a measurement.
{"formula": "BeSnN2", "space_group": "I-42d", "property": "relaxed structure and formation energy", "method": {"name": "r²SCAN", "program": "dft", "known_error": "On compounds other than oxides and halides in our tests, it missed measured formation enthalpies by 0.06 eV per atom and volumes by 1.6% on average. Its competing phases and elements may have used any of our builds. Put on one zero, their energies agreed within 0.13 meV per atom in nine of ten, but about one magnetic run in fifty ended in another state."}, "notes": ["A learned potential took the relaxation's first steps, and DFT finished it. No distortion of lower symmetry was looked for, except any that an order of spins or orbitals brings, so the crystal may be unstable against one.", "The values with spin–orbit coupling rest on a further run, with no atom moved. All the others leave it out.", "The hull is built from a list of measured and predicted phases of these elements, in the same method. Most of those were relaxed by a learned potential and then loosely by DFT, which in a few left the potential's cell as it was.", "The formation energy is relative to hcp Be, grey Sn and N₂ molecules.", "The gap in r²SCAN is typically 20 to 30% too narrow, by our tests."], "values": {"formation_energy_eV_per_atom": -0.429, "energy_above_hull_meV_per_atom": 85, "cohesive_energy_eV_per_atom": 4.59, "band_gap_eV": 1.71, "gap_is_direct": true, "least_direct_gap_eV": 1.71, "density_g_per_cm3": 5.87, "volume_Å3_per_atom": 11.01, "magnetic_order": "none", "formation_energy_with_spin_orbit_eV_per_atom": -0.426, "band_gap_with_spin_orbit_eV": 1.71, "least_direct_gap_with_spin_orbit_eV": 1.71, "dimensions_of_bonding": 3, "is_polar": false, "nearest_neighbours_Å": {"Be–N": 1.8, "Sn–N": 2.07}, "neighbours": {"Be": "4 N at 1.80 Å [BeN₄ tetrahedron, angles 103 to 113°]", "Sn": "4 N at 2.07 Å [SnN₄ tetrahedron, angles 107 to 114°]", "N": "2 Be at 1.80 Å (122° apart) and 2 Sn at 2.07 Å"}, "shortest_distances_of_other_pairs_Å": {"Be–Sn": 3.13, "Be–Be": 3.15, "Sn–Sn": 3.15}, "lowest_mixture_of_other_formulas": [{"formula": "Be3N2", "space_group": "Ia-3", "share_of_atoms": 0.417, "formation_energy_eV_per_atom": -1.219, "structure_is_from": "the Materials Project"}, {"formula": "N2", "space_group": "Pa-3", "share_of_atoms": 0.333, "formation_energy_eV_per_atom": -0.016, "structure_is_from": "the Materials Project"}, {"formula": "Sn", "share_of_atoms": 0.25}], "energy_above_that_mixture_meV_per_atom": 85}, "structure": {"cell": {"a": 4.433, "c": 8.963}, "sites": [["Be", "4a", 0, 0, 0], ["Sn", "4b", 0, 0, 0.5], ["N", "8d", 0.1978, 0.25, 0.125]], "relaxed_in": "r²SCAN", "before_relaxation": {"source": "a calculated one from the Open Quantum Materials Database", "space_group": "I-42d", "cell": {"a": 4.431, "c": 8.944}, "sites": [["Be", "4a", 0, 0, 0], ["Sn", "4b", 0, 0, 0.5], ["N", "8d", 0.1932, 0.25, 0.125]]}}, "notes_on_the_results": {"notes": ["Through its 4 N, Be shares corners with 4 Be (Be–N–Be 122°) and 8 Sn. Through its 4 N, Sn shares corners with 8 Be and 4 Sn (Sn–N–Sn 99°).", "Another structure of this formula, one built by analogy with a form of BeSiN₂, in space group Pna2_1, lies 28 meV per atom below the crystal. That structure has a formation energy of −0.456 eV per atom and 10.9 Å³ per atom, and is listed with 16 atoms in its primitive cell. On its own mesh of k-points, that structure's gap is 1.8 eV in r²SCAN.", "No moments survive from a start with parallel spins.", "The band gap is direct, at Γ."]}, "run_times": {"relaxation_and_ground_state": ["The learned potential PET-MAD, first guess at the structure, which DFT may not use (8 atoms): 21 s on 4 vCPUs (Intel Xeon).", "r²SCAN single point, 3 runs (8 atoms): from 4 s (75 k-points) to 7 s (432 k-points) on 4 vCPUs (AMD EPYC), summing to 18 s.", "r²SCAN relaxation (8 atoms, 5×5×5 k-mesh, 5 steps): 8 s on 4 vCPUs (AMD EPYC).", "r²SCAN single point with band energies, 2 runs (8 atoms, 5×5×5 k-mesh): 5 s (bands at 3 k-points) and 8 s (bands at 70 k-points) on 4 vCPUs (AMD EPYC).", "r²SCAN+SOC single point with band energies (8 atoms, 75 k-points, bands at 9 k-points): 7 s on 4 vCPUs (AMD EPYC).", "Together these used 4.5 vCPU-minutes."]}}